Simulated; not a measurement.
{"formula": "Sc3InN", "space_group": "Pm-3m", "property": "dilute substitutional solute", "of": {"solute": "Pd"}, "method": {"name": "r²SCAN supercell, relaxed in a fixed cell and corrected for its strain", "program": "dft", "known_error": "In pure non-magnetic metals, plain r²SCAN missed 22 measured heats of solution by 0.13 eV on average and up to 0.5, 32 changes of volume by 0.6 Å³ and up to 3.8, with transition metals' the worst, and 18 bindings with a vacancy by 0.07 eV and up to 0.2, and all three heats at saturation were 0.3 to 0.7 eV too high; no compound was checked."}, "notes": ["One atom of Pd took the place of one of In or Sc or N in a supercell of 50 atoms that repeats every 10.0 Å, and the atoms were relaxed in the fixed cell. Each of three unlike sites was calculated.", "Only the kinds of vacancy beside the solute were calculated, and the host's commonest may be another."], "values": {"replaces": "In", "heat_of_solution_from_its_element_eV": -1.95, "chemical_potential_of_the_replaced_atom_for_that_heat_from_its_element_eV": -1.95, "heat_of_solution_at_saturation_eV": 0.01, "change_of_volume_Å3_per_solute_atom": -4.5, "strongest_binding_with_a_neighbouring_vacancy_that_is_not_rare_at_that_chemical_potential_eV": -0.27, "that_vacancy_is_of": "Sc"}, "structure": {"cell": {"a": 4.455}, "sites": [["Sc", "3c", 0, 0.5, 0.5], ["In", "1a", 0, 0, 0], ["N", "1b", 0.5, 0.5, 0.5]], "relaxed_in": "r²SCAN", "starting_structure": "a measured one from the Crystallography Open Database"}, "ground_state": {"method": "r²SCAN", "program": "dft", "energy_above_hull_meV_per_atom": 0, "magnetic_order": "none"}, "notes_on_the_results": {"notes": ["Its heat of solution on In is −1.95 eV, counted from fcc Pd (space group Fm-3m, ferromagnetic in r²SCAN, unlike the real metal; the moments lower that metal by about 10 meV per Pd atom), so dissolving it gives off heat. That is for the growth of the host that favours the solute most, with a chemical potential, counted from the element at 0 K, of −1.95 eV for In, in equilibrium with elemental Sc and solid Sc₆N₅ from Alexandria. The heat would be 0.66 eV on Sc and 1.55 eV on N, in the growth that favours each. So those differences needn't be site preferences. The Pd prefers the site of In to that of Sc by 3.47 eV where the host is grown poorest in In, the site of In to that of Sc by 0.93 eV where it is poorest in Sc, and the site of In to that of Sc by 3.05 eV where it is poorest in N. At saturation the heat on In is 0.01 eV, with chemical potentials, counted from the elements at 0 K, of −1.65 eV for Pd and −1.65 eV for In, in equilibrium with solid Sc₆N₅ from Alexandria, solid Sc₂Pd from the Materials Project and solid ScPd from the Materials Project. That heat depends on how stable solid Sc₆N₅ really is, for which only a predicted structure was used. With little or no cost even then, it may dissolve far beyond the dilute limit, or form a compound that isn't listed.", "With the Pd on In, relaxing moves the nearest atoms: 12 Sc by 0.07 Å inwards. The Pd stays on the site, and as nearest neighbours has 12 Sc at 3.08 Å. By the cell's stress and the host's bulk modulus, each atom of Pd would shrink the crystal by 4.5 Å³, or 25% of a mean atom's volume. The Pd has next to no moment.", "On Sc the Pd would change the volume by +1.1 Å³, ends 0.84 Å off the site, and has 2 N at 2.51 to 2.54 Å, 2 Sc at 2.63 Å and 2 In at 2.73 Å. On N it would change the volume by +32.8 Å³, and has 6 Sc at 2.44 Å.", "Its binding energy with a vacancy of Sc at 3.15 Å is −0.27 eV, so they repel. There the Pd, which is on In, moves 0.17 Å away from the empty site. With other neighbours it is 0.05 eV for In at 4.45 Å. Each is counted from the solute and the vacancy in cells of their own, with every cell corrected for its strain. A lone vacancy takes 2.12 eV on Sc and 2.59 eV on In, in the growth for which the heat of solution is given. A kind that takes over 0.3 eV more than the cheapest is rare, and its binding doesn't count.", "No site between the atoms was calculated. Each cell was relaxed again after the Pd, or a lone vacancy's neighbour, had been pushed 0.3 Å off its place, so that no symmetry could hold it. That lowered the cell's energy by 0.15 eV for the lone Pd on Sc, and the results above are for that form. A lower form may still have been missed. Zero-point motion and the entropy of vibrations are left out."]}, "run_times": {"this_property": ["Choice of a supercell: 3 s on 16 vCPUs (AMD EPYC).", "r²SCAN single point, 3 runs (5 atoms, 1,800 k-points): 41 to 53 s each on 4 vCPUs (AMD EPYC), summing to 2.3 min.", "r²SCAN single point, 18 runs: from 42 s (50 atoms, 3×3×3 k-mesh, spin-polarised) to 9.1 min (49 atoms, 180 k-points, spin-polarised) on 16 vCPUs (AMD EPYC), summing to 56 min.", "r²SCAN relaxation in a fixed cell, 25 runs (3×3×3 k-mesh): from 28 s (50 atoms, 3 steps) to 5.1 min (49 atoms, spin-polarised, 5 steps) on 16 vCPUs (AMD EPYC), summing to 31 min.", "Together these used 23 vCPU-hours.", "Its runs, timed or not, include those on the perfect crystal, but not any shared ones behind its elements' energies and its competing phases."]}}